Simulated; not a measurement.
{"formula": "MgPt2In3", "space_group": "Pmc2_1", "property": "electric field gradients and quadrupole couplings", "method": {"name": "r²SCAN", "program": "dft", "known_error": "These runs use's own PAW data, which differ from the ground state's."}, "notes": ["The gradients are for atoms at rest. Vzz is the tensor's principal value of largest size. A coupling is the size of eQVzz/h, for the isotope's tabulated quadrupole moment Q (Stone, IAEA, INDC(NDS)-0833, 2021). A site's number counts its element's sites in the structure's order.", "Spin–orbit coupling is left out, which can move the gradients at and beside Pt and In. In our tests it moved some heavy elements' by next to nothing, and Bi's in Bi₂Se₃ by over half."], "caution": "Some of these results are doubtful; see the notes after them.", "values": {"sites": {"Mg": {"Vzz_1e21_V_per_m2": 2.56, "asymmetry": 0.12, "isotope": "25Mg", "quadrupole_coupling_size_MHz": 12.3, "highest_NQR_line_MHz": 3.69}, "Pt1": {"Vzz_1e21_V_per_m2": -14.2, "asymmetry": 0.19, "Vzz_axis": "towards a neighbouring In"}, "Pt2": {"Vzz_1e21_V_per_m2": -18.2, "asymmetry": 0.27, "Vzz_axis": "towards a neighbouring In"}, "In1": {"Vzz_1e21_V_per_m2": -10.0, "asymmetry": 0.14, "isotope": "115In", "quadrupole_coupling_size_MHz": 187, "highest_NQR_line_MHz": 31.1}, "In2": {"Vzz_1e21_V_per_m2": -13.0, "asymmetry": 0.05, "isotope": "115In", "quadrupole_coupling_size_MHz": 242, "highest_NQR_line_MHz": 40.3}, "In3": {"Vzz_1e21_V_per_m2": 12.3, "asymmetry": 0.35, "isotope": "115In", "quadrupole_coupling_size_MHz": 229, "highest_NQR_line_MHz": 37.9}}}, "structure": {"cell": {"a": 3.763, "b": 9.159, "c": 6.933}, "sites": [["Mg", "2a", 0, 0.0625, 0], ["Pt", "2a", 0, 0.4106, 0.2743], ["Pt", "2b", 0.5, 0.0918, 0.7129], ["In", "2a", 0, 0.3007, 0.6489], ["In", "2b", 0.5, 0.1913, 0.3202], ["In", "2b", 0.5, 0.415, 0.9735]], "relaxed_in": "r²SCAN", "starting_structure": "a calculated one from the Alexandria database"}, "ground_state": {"method": "r²SCAN", "program": "dft", "energy_above_hull_meV_per_atom": 78, "magnetic_order": "none"}, "notes_on_the_results": {"notes": ["By Löwdin's projections in the DFT code, Pt1's d orbitals hold 9.10 electrons, and dxy + dx²−y² − (dxz + dyz)/2 − dz² is +0.04, with z along the axis of Vzz; Pt2's d orbitals hold 9.30 electrons, and dxy + dx²−y² − (dxz + dyz)/2 − dz² is +0.13, with z along the axis of Vzz. These counts move charge from anions to cations, so they compare only between sites with like neighbours, and to about 0.03 electron. A positive imbalance makes Vzz more positive, but uneven p orbitals, which aren't counted, often outweigh it.", "The gradient at Pt1 and Pt2 is what is left of large parts that cancel.", "At Mg, In1, In2 and In3, a coarser mesh of k-points may change the gradient by up to a quarter, or by 0.04 × 10²¹ V/m² where it is small.", "We haven't compared a gradient at Pt1 and Pt2 with measurement, so the known error doesn't cover it."]}, "run_times": {"this_property": ["r²SCAN single point with electric field gradients (12 atoms, 840 k-points): 1.8 min on 4 vCPUs (Intel Xeon).", "r²SCAN single point with electric field gradients on a coarser k-mesh as a check (12 atoms, 360 k-points): 72 s on 4 vCPUs (Intel Xeon).", "r²SCAN single point (12 atoms, 360 k-points): 2.0 min on 4 vCPUs (Intel Xeon).", "Together these used 20 vCPU-minutes."]}}